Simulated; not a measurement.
{"formula": "Zn2ScSbO6", "space_group": "R3", "property": "surface energy and band edges", "of": {"face": "(0 1 -1 2)", "terminations": ["O, with O at 0.13 Å and 2 Zn at 0.33 Å beneath it as cut", "2 O, with ScSb at 0.41 Å beneath it as cut"]}, "method": {"name": "r²SCAN on a slab", "program": "dft"}, "notes": ["The cut breaks 6.9 Zn–O (1.99 Å), 3.4 Sb–O (1.98 Å) and 3.4 Sc–O (2.07 Å) bonds per nm², for the two new faces together.", "The slab's two sides differ, so its energy and stress are their means, and any pair of numbers is in the order of the terminations.", "The slab is bare and stoichiometric. A learned potential (PET-OMat) chose its cut.", "The values leave out spin–orbit coupling.", "The remaining notes are on the crystal's structure and ground state.", "The gap in r²SCAN is typically 20 to 30% too narrow, by our tests."], "caution": "Some of these results are doubtful; see the notes after them.", "values": {"mean_surface_energy_J_per_m2": null, "ionisation_energy_eV": null, "electron_affinity_eV": null}, "structure": {"cell": {"a": 5.23, "c": 14.038}, "sites": [["Zn", "3a", 0, 0, 0], ["Zn", "3a", 0, 0, 0.4947], ["Sc", "3a", 0, 0, 0.2173], ["Sb", "3a", 0, 0, 0.7124], ["O", "9b", 0.0327, 0.3396, 0.7845], ["O", "9b", 0.0414, 0.6777, 0.2891]], "relaxed_in": "r²SCAN", "starting_structure": "a calculated one, made by putting other elements into a structure from the Materials Project or the Crystallography Open Database and relaxing it with the learned potential PET-OMat", "slab": {"atoms": 50, "thickness_A": 19.0, "surface_cell": {"a": 5.23, "b": 5.57, "gamma": 90.0}}}, "ground_state": {"method": "r²SCAN", "program": "dft", "energy_above_hull_meV_per_atom": 8, "magnetic_order": "none"}, "notes_on_the_results": {"notes": ["As cut, the slab has an electric field inside, from a polar cut or from charge that passes between its sides, and it wasn't relaxed. Another termination of this face needn't have one. Such a field tilts a slab's levels, and makes its energy depend on its thickness. So its figures are unreliable, and none is given as a value."], "on_the_method": {"known_error": "None applies, since it gives no value."}}, "run_times": {"this_property": ["The learned potential PET-OMat, first guess at the structure, which DFT may not use (10 atoms): 8 s on 4 vCPUs (AMD EPYC).", "The learned potential PET-OMat, screening and relaxations of candidate slabs, 6 runs (at most 128 atoms): from 63 s (1 face) to 7.4 min (14 faces) on 16 vCPUs, summing to 16 min.", "r²SCAN single point, 19 runs: from 7 s (10 atoms, 342 k-points) to 11 min (120 atoms, 48 k-points, cell with vacuum) on 16 vCPUs, summing to 36 min.", "r²SCAN single point, 4 runs: from 12 s (10 atoms, 96 k-points) to 34 s (40 atoms, 6 k-points, cell with vacuum) on 4 vCPUs (Intel Xeon), summing to 71 s.", "r²SCAN single point, 6 runs: from 8 s (10 atoms, 120 k-points) to 2.6 min (60 atoms, 8 k-points, cell with vacuum) on 4 vCPUs, summing to 6.4 min.", "r²SCAN relaxation in a fixed cell (40 atoms, 9 k-points, cell with vacuum, 6 steps): 1.7 min on 4 vCPUs (Intel Xeon Platinum 8488C).", "r²SCAN relaxation in a fixed cell (60 atoms, 8 k-points, cell with vacuum, 7 steps): 52 s on 16 vCPUs (AMD EPYC).", "r²SCAN relaxation in a fixed cell, 2 runs (cell with vacuum): 50 s (60 atoms, 9 k-points, 7 steps) and 98 s (90 atoms, 8 k-points, 8 steps) on 16 vCPUs (Intel Xeon).", "r²SCAN single point with band energies, 2 runs (cell with vacuum): 74 s (60 atoms, 12 k-points, bands at 29 k-points) and 2.4 min (90 atoms, 18 k-points, bands at 22 k-points) on 16 vCPUs (Intel Xeon).", "r²SCAN single point with band energies (10 atoms, 4×4×4 k-mesh, bands at 1 k-point): 4 s on 4 vCPUs (Intel Xeon).", "HSE06 single point with band energies (10 atoms, 4×4×4 k-mesh, bands at 1 k-point): 12 s on 16 vCPUs (AMD EPYC).", "HSE06 single point, 2 runs (cell with vacuum): 33 s (40 atoms, 6 k-points) and 2.9 min (60 atoms, 8 k-points) on 16 vCPUs.", "Together these used 17 vCPU-hours.", "These runs were for 6 cuts of its faces together."]}}